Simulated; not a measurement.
{"formula": "Sr4P", "space_group": "Fdd2", "property": "relaxed structure and formation energy", "method": {"name": "r²SCAN+rVV10", "program": "dft", "known_error": "On compounds with a large volume per atom in our tests, it missed measured formation enthalpies by 0.06 eV per atom and volumes by 1.7% on average. Its competing phases and elements may have used any of our builds. Put on one zero, their energies agreed within 0.13 meV per atom in nine of ten, but about one magnetic run in fifty ended in another state."}, "notes": ["A learned potential took the relaxation's first steps, and DFT finished it. No distortion of lower symmetry was looked for, except any that an order of spins or orbitals brings, so the crystal may be unstable against one.", "The hull is built from a list of measured and predicted phases of these elements, in the same method. Most of those were relaxed by a learned potential and then loosely by DFT, which in a few left the potential's cell as it was.", "A label such as Sr1 counts that element's sites, in the structure's order.", "The formation energy is relative to fcc Sr (ferromagnetic in r²SCAN+rVV10, unlike the real metal; the moments lower that metal by about 8 meV per Sr atom) and black P (measured enthalpies usually start from red P or else from white P, which lies higher).", "Our list of phases has no other structure of this formula, so none was compared."], "caution": "Some of these results are doubtful; see the notes after them.", "values": {"formation_energy_eV_per_atom": -0.584, "energy_above_hull_meV_per_atom": 65, "cohesive_energy_eV_per_atom": 2.85, "band_gap_eV": 0.0, "states_at_fermi_level_per_eV_per_atom": 0.1, "unenhanced_sommerfeld_coefficient_mJ_per_K2_per_mol_of_atoms": 0.23, "density_g_per_cm3": 2.8, "volume_Å3_per_atom": 45.17, "magnetic_order": "ferromagnetic", "kind_of_order_is_decided_in_this_method": false, "net_moment_μB_per_formula_unit": 0.98, "dimensions_of_bonding": 3, "is_polar": true, "nearest_neighbours_Å": {"Sr–P": 2.98}, "neighbours": {"Sr1": "1 P at 2.98 Å", "Sr2": "2 P at 3.04 and 3.08 Å (130° apart)", "P": "6 Sr (2 at 2.98, 2 at 3.04 and 2 at 3.08 Å) [PSr₆ octahedron, angles 88 to 94°]"}, "lowest_mixture_of_other_formulas": [{"formula": "Sr5P3", "space_group": "P6_3/mcm", "share_of_atoms": 0.533, "formation_energy_eV_per_atom": -1.217, "structure_is_by_analogy": true}, {"formula": "Sr", "share_of_atoms": 0.467}], "energy_above_that_mixture_meV_per_atom": 65}, "structure": {"cell": {"a": 14.376, "b": 14.591, "c": 8.613}, "sites": [["Sr", "16b", 0.1231, 0.0876, 0], ["Sr", "16b", 0.1198, 0.0862, 0.4943], ["P", "8a", 0, 0, 0.236]], "relaxed_in": "r²SCAN+rVV10", "before_relaxation": {"source": "a calculated one from the Alexandria database", "space_group": "Fdd2", "cell": {"a": 14.428, "b": 14.863, "c": 8.657}, "sites": [["Sr", "16b", 0.1196, 0.0843, 0], ["Sr", "16b", 0.1213, 0.0868, 0.494], ["P", "8a", 0, 0, 0.2438]]}}, "notes_on_the_results": {"notes": ["The states at the Fermi level are averaged over about 0.1 eV. Its bands overlap so little that this average may be what gives it most of them, so they and the Sommerfeld coefficient are only rough.", "A rougher run with slight opposed spins ended close enough in energy to parallel spins that those may not be the lowest, so the kind of order isn't decided.", "DFT often gives a metal weak moments that the real one lacks, so this one's may not be real.", "It has no gap, as the valence and conduction bands overlap, by at least 0.11 eV.", "Its bands, in r²SCAN+rVV10, touch or overlap only slightly, and that functional can close a real gap."]}, "run_times": {"relaxation_and_ground_state": ["The learned potential PET-MAD, first guess at the structure, which DFT may not use (10 atoms): 12 s on 4 vCPUs (Intel Xeon).", "r²SCAN+rVV10 single point, 2 runs (10 atoms): 14 s (72 k-points, light settings) and 41 s (3×3×3 k-mesh, spin-polarised) on 4 vCPUs (AMD EPYC).", "r²SCAN+rVV10 single point, 7 runs (10 atoms, 72 k-points, spin-polarised, light settings): 16 to 36 s each on 16 vCPUs (AMD EPYC), summing to 3.0 min.", "r²SCAN+rVV10 relaxation, 4 runs (10 atoms): from 14 s (6×6×6 k-mesh, 2 steps) to 61 s (6×6×6 k-mesh, spin-polarised, 2 steps) on 16 vCPUs (AMD EPYC), summing to 2.5 min.", "r²SCAN+rVV10 single point with band energies, 3 runs (10 atoms, 6×6×6 k-mesh, spin-polarised): from 50 s (bands at 95 k-points) to 60 s (bands at 31 k-points) on 16 vCPUs (AMD EPYC), summing to 2.8 min.", "Together these used 2.3 vCPU-hours."]}}